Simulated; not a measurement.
{"material": "amorphous SiO₂/largely crystalline HfO₂ with an oxide layer of 50% Ce and 50% In", "family": "dipole layers between amorphous silica and largely crystalline hafnia", "design": {"dopant": "Ce", "codopant": "In", "share": 50}, "added_cations_1e14_per_cm2": {"Ce": 3.63, "In": 3.63}, "method": "Learned potentials made this structure. NEP89 quenched the two films, and PET-MAD relaxed them, and then, with every mass set to 25 u, melted the middle of the stack at 5000 K, held it at 3200 K for 4.5 ps, cooled it to 1400 K in 9 ps and then to 100 K, and relaxed it. r²SCAN at 500 eV (PAW, Γ point, dipole correction) then relaxed it for up to 12 steps, towards 0.12 eV/Å. Atoms tagged 0 stayed where the potentials put them, and those tagged 2 moved as one body. The undoped stacks' and crystalline oxides' values were calculated beforehand in the DFT code, with the same PAW files. A threshold shift is the vacuum step of a blank, which is the same stack with a layer of HfO₂, less this stack's.", "check_against_measurements": "This method missed its check: for six elements, differences between mean shifts were 0.32 V off, where 0.25 was allowed and predicting no change gives 0.44. That supports a large change's direction, and not its size. The other quantities are unchecked. No measured shift was compared for Ce. No measured shift was compared for In.", "limits": "There is no silicon channel, gate metal or fixed charge, and the layer was put at the interface by hand. The potentials have no explicit long-range electrostatics. PET-MAD's energies favour large dipoles more than r²SCAN's do, so it probably exaggerates differences between layers. The slab's free faces can set its gap. The melt's height is fixed by an assumed volume for each oxide, which the added thickness mostly repeats.", "note": "This is one small glass. Its step scatters from glass to glass by 0.6 to 1.2 V, depending on the layer, so only the mean of many is a prediction. A state's shares are as the DFT code divides it among the atoms, and another division would give other shares.", "zero_of_the_shifts": "The blank only adds HfO₂ to HfO₂, which should shift nothing, yet its vacuum step lies 0.26 ± 0.05 V from that of the stack with no layer, for an unknown cause. So the zero of these shifts is unsure by about that much, and those from the blank were mostly more negative than the measured ones.", "threshold_shift_of_all_cells_V": {"mean": -0.339, "standard_error": 0.061, "cells": 121, "mean_from_the_stack_with_no_layer": -0.083}, "r2SCAN": {"vacuum_step_hafnia_less_silica_eV": -0.519, "slab_gap_eV": 0.792, "highest_filled_state_shares": {"O": 0.95, "Si": 0.0, "Hf": 0.05, "Ce": 0.0, "In": 0.0}, "lowest_empty_state_shares": {"O": 0.05, "Si": 0.0, "Hf": 0.0, "Ce": 0.95, "In": 0.0}, "threshold_shift_V": -0.028, "largest_force_left_eV_per_angstrom": 0.074, "dopants": {"Ce": {"effective_coordination_number": 5.32, "oxygen_bond_angstrom": 2.269, "share_of_its_oxygens_on_Si": 0.55, "share_of_its_oxygens_on_Hf": 0.45}, "In": {"effective_coordination_number": 4.74, "oxygen_bond_angstrom": 2.12, "share_of_its_oxygens_on_Si": 0.59, "share_of_its_oxygens_on_Hf": 0.35}}, "Si_O_Si_bridges": 39, "oxygens_on_one_Si": 18, "O_O_bonds": 0}, "structure_from_the_learned_potentials": {"cell_angstrom": [10.5, 10.5, 29.0], "elements": "O O Si Si O O O O O Si O O O Si Si Si O O Si O Si O O Si O Si O Si O O O O O O O Si Si O Si O Si Si Si O O O Si Si O Si O O O O Si O O Si O O O O O O Si O O O O O Si O Hf O O O O Hf Hf Hf O O O O O Hf O Hf O Hf O O O O Hf Hf O O Hf O O O Hf Hf Hf O O O O Hf O O Hf O O Hf Hf O O O O O O O O Hf O Hf O O O O Hf O O O Hf Hf O Hf O O Hf O O O O Ce In O Ce O O Ce O Ce O O In O In In O O O O", "tags": "0101110001010011111010110011101101100000001000010100000110111011010100112212122211112121211122221212111212221122211211221221111211121221222112121111111111111111111111", "positions_angstrom": [[4.548, 9.423, 6.206], [9.901, 3.586, 9.19], [1.286, 8.733, 8.816], [0.445, 2.451, 9.717], [9.284, 3.524, 17.464], [3.734, 0.271, 10.448], [8.358, 1.677, 8.377], [8.595, 7.397, 7.67], [8.01, 4.345, 7.482], [4.248, 6.593, 10.216], [7.079, 8.586, 5.717], [10.115, 1.498, 10.707], [4.397, 6.359, 8.593], [4.321, 5.8, 7.097], [0.496, 9.102, 16.623], [2.873, 9.445, 11.013], [8.991, 8.656, 9.927], [7.675, 5.181, 12.524], [8.992, 5.862, 11.771], [0.946, 1.65, 8.359], [9.366, 7.292, 9.12], [2.76, 8.645, 8.128], [5.939, 1.295, 9.624], [4.126, 2.786, 13.631], [8.089, 6.135, 5.491], [7.242, 4.876, 6.137], [7.09, 9.528, 11.473], [4.326, 1.597, 9.668], [3.585, 8.04, 10.589], [6.336, 0.711, 5.235], [10.089, 8.092, 17.527], [3.211, 5.409, 10.733], [6.229, 2.314, 7.274], [0.023, 0.072, 16.064], [3.034, 3.721, 12.759], [0.662, 1.818, 6.748], [0.393, 9.435, 6.141], [3.767, 2.085, 8.209], [6.037, 2.273, 5.676], [2.039, 2.406, 6.172], [8.977, 3.139, 7.946], [6.831, 1.205, 8.275], [9.689, 1.053, 12.214], [0.237, 0.528, 5.842], [6.647, 10.227, 7.654], [4.456, 2.57, 5.536], [3.451, 2.866, 6.791], [8.586, 8.914, 11.466], [1.895, 8.942, 5.699], [2.998, 3.861, 11.112], [9.952, 2.892, 6.663], [6.951, 3.549, 5.165], [3.434, 4.455, 7.073], [9.718, 8.455, 5.548], [8.378, 7.651, 6.083], [4.192, 2.911, 10.589], [1.634, 3.216, 10.513], [3.227, 8.516, 6.554], [5.649, 2.757, 13.028], [10.31, 5.147, 12.309], [2.601, 9.389, 12.59], [3.613, 6.975, 6.226], [3.667, 1.256, 13.326], [5.638, 6.534, 10.994], [6.135, 9.835, 6.156], [8.954, 6.063, 10.126], [0.512, 7.299, 8.992], [8.607, 7.451, 12.258], [0.296, 9.447, 7.754], [5.799, 5.492, 6.531], [4.0, 6.857, 17.704], [1.461, 9.518, 10.197], [1.489, 0.253, 22.305], [5.324, 9.007, 21.826], [1.459, 2.165, 18.109], [0.12, 0.257, 23.778], [8.957, 6.032, 19.283], [9.326, 2.003, 23.406], [1.488, 7.253, 22.304], [9.326, 9.001, 23.408], [1.529, 9.5, 17.897], [8.166, 1.552, 12.629], [1.144, 5.094, 17.944], [5.33, 7.472, 16.928], [5.369, 7.256, 23.784], [0.245, 9.009, 19.54], [8.181, 0.253, 23.834], [7.996, 7.495, 18.267], [2.601, 2.003, 22.022], [7.927, 4.17, 18.726], [3.931, 0.375, 19.78], [4.244, 2.316, 17.966], [0.121, 7.256, 23.779], [8.18, 3.754, 23.833], [4.073, 9.002, 23.409], [6.737, 7.253, 22.31], [3.815, 7.808, 18.998], [0.073, 5.509, 21.821], [5.728, 9.158, 15.821], [7.849, 2.003, 22.022], [9.366, 3.679, 20.047], [7.31, 5.711, 17.469], [5.713, 1.969, 16.424], [1.488, 3.753, 22.305], [5.116, 9.152, 19.698], [8.18, 7.252, 23.835], [5.369, 0.255, 23.783], [7.85, 5.504, 22.021], [9.608, 9.917, 12.221], [5.399, 2.01, 19.684], [7.851, 9.002, 22.022], [5.369, 3.755, 23.784], [4.073, 5.502, 23.41], [1.149, 2.662, 15.506], [1.034, 7.258, 20.137], [4.074, 2.002, 23.411], [7.734, 0.165, 18.153], [5.719, 0.567, 14.957], [0.074, 9.007, 21.822], [5.323, 5.508, 21.827], [6.588, 7.79, 19.694], [0.12, 3.754, 23.777], [2.928, 3.754, 23.833], [6.572, 0.303, 20.066], [1.417, 3.73, 20.251], [0.162, 2.155, 19.703], [6.461, 3.689, 20.181], [6.738, 0.252, 22.311], [8.783, 9.204, 19.345], [6.445, 8.766, 13.93], [9.479, 1.085, 18.447], [2.929, 0.253, 23.833], [9.7, 2.026, 16.296], [0.073, 2.008, 21.82], [2.602, 9.003, 22.018], [1.127, 0.284, 20.142], [9.325, 5.503, 23.407], [6.737, 3.754, 22.31], [5.322, 2.008, 21.826], [0.288, 5.373, 19.719], [1.774, 5.26, 14.719], [2.928, 7.253, 23.832], [2.75, 0.7, 18.13], [2.601, 5.503, 22.02], [2.783, 6.815, 16.643], [9.267, 3.252, 14.67], [7.835, 1.144, 16.309], [2.358, 4.068, 16.746], [7.529, 3.395, 13.663], [7.559, 8.96, 16.917], [2.017, 0.228, 14.419], [4.109, 3.126, 15.226], [0.404, 1.56, 13.165], [6.061, 0.301, 12.823], [6.635, 3.564, 15.654], [2.771, 7.145, 14.511], [4.364, 5.242, 17.73], [5.063, 6.121, 14.301], [6.336, 6.934, 12.854], [1.159, 8.561, 15.24], [0.567, 3.803, 13.756], [5.791, 5.4, 16.1], [6.82, 2.221, 18.233], [3.056, 0.575, 16.18], [3.89, 8.826, 14.982], [5.519, 10.314, 17.658]]}, "structure_after_r2SCAN": {"cell_angstrom": [10.5, 10.5, 29.0], "elements": "O O Si Si O O O O O Si O O O Si Si Si O O Si O Si O O Si O Si O Si O O O O O O O Si Si O Si O Si Si Si O O O Si Si O Si O O O O Si O O Si O O O O O O Si O O O O O Si O Hf O O O O Hf Hf Hf O O O O O Hf O Hf O Hf O O O O Hf Hf O O Hf O O O Hf Hf Hf O O O O Hf O O Hf O O Hf Hf O O O O O O O O Hf O Hf O O O O Hf O O O Hf Hf O Hf O O Hf O O O O Ce In O Ce O O Ce O Ce O O In O In In O O O O", "tags": "0101110001010011111010110011101101100000001000010100000110111011010100112212122211112121211122221212111212221122211211221221111211121221222112121111111111111111111111", "positions_angstrom": [[4.548, 9.423, 6.206], [9.912, 3.624, 9.165], [1.286, 8.733, 8.816], [0.477, 2.51, 9.684], [9.536, 3.87, 17.3], [3.721, 0.348, 10.418], [8.358, 1.677, 8.377], [8.595, 7.397, 7.67], [8.01, 4.345, 7.482], [4.286, 6.672, 10.19], [7.079, 8.586, 5.717], [10.172, 1.565, 10.684], [4.397, 6.359, 8.593], [4.321, 5.8, 7.097], [0.675, 9.427, 16.481], [2.891, 9.516, 10.986], [9.078, 8.751, 9.867], [7.754, 5.362, 12.501], [9.048, 6.014, 11.725], [0.946, 1.65, 8.359], [9.373, 7.345, 9.1], [2.76, 8.645, 8.128], [5.948, 1.326, 9.631], [4.272, 2.977, 13.487], [8.089, 6.135, 5.491], [7.242, 4.876, 6.137], [7.171, 9.681, 11.337], [4.34, 1.653, 9.658], [3.64, 8.124, 10.579], [6.336, 0.711, 5.235], [10.256, 8.442, 17.365], [3.226, 5.514, 10.705], [6.229, 2.314, 7.274], [0.209, 0.394, 15.911], [3.071, 3.827, 12.671], [0.662, 1.818, 6.748], [0.393, 9.435, 6.141], [3.767, 2.085, 8.209], [6.037, 2.273, 5.676], [2.039, 2.406, 6.172], [8.977, 3.139, 7.946], [6.831, 1.205, 8.275], [9.775, 1.162, 12.204], [0.237, 0.528, 5.842], [6.647, 10.227, 7.654], [4.456, 2.57, 5.536], [3.451, 2.866, 6.791], [8.664, 9.062, 11.39], [1.895, 8.942, 5.699], [3.032, 3.957, 11.027], [9.952, 2.892, 6.663], [6.951, 3.549, 5.165], [3.434, 4.455, 7.073], [9.718, 8.455, 5.548], [8.378, 7.651, 6.083], [4.234, 3.008, 10.522], [1.673, 3.305, 10.438], [3.227, 8.516, 6.554], [5.774, 3.008, 12.85], [10.421, 5.363, 12.19], [2.649, 9.51, 12.561], [3.613, 6.975, 6.226], [3.875, 1.424, 13.178], [5.688, 6.629, 10.939], [6.135, 9.835, 6.156], [8.909, 6.144, 10.092], [0.512, 7.299, 8.992], [8.672, 7.611, 12.194], [0.296, 9.447, 7.754], [5.799, 5.492, 6.531], [4.17, 7.246, 17.547], [1.472, 9.533, 10.187], [1.72, 0.738, 22.078], [5.555, 9.492, 21.598], [1.613, 2.593, 17.868], [0.352, 0.741, 23.55], [9.146, 6.429, 19.058], [9.557, 2.487, 23.178], [1.719, 7.738, 22.076], [9.557, 9.486, 23.18], [1.708, 9.876, 17.729], [8.25, 1.686, 12.586], [1.293, 5.553, 17.698], [5.514, 7.823, 16.768], [5.6, 7.741, 23.556], [0.417, 9.478, 19.376], [8.412, 0.737, 23.606], [8.18, 7.886, 18.075], [2.832, 2.488, 21.794], [8.138, 4.567, 18.502], [4.154, 0.788, 19.602], [4.387, 2.722, 17.816], [0.352, 7.74, 23.551], [8.412, 4.238, 23.605], [4.304, 9.486, 23.182], [6.968, 7.738, 22.083], [4.013, 8.231, 18.819], [0.305, 5.993, 21.593], [5.905, 9.502, 15.677], [8.08, 2.488, 21.794], [9.553, 4.141, 19.869], [7.522, 6.096, 17.231], [5.812, 2.276, 16.282], [1.72, 4.238, 22.077], [5.319, 9.578, 19.52], [8.411, 7.737, 23.607], [5.6, 0.74, 23.555], [8.081, 5.989, 21.793], [9.665, 10.03, 12.198], [5.605, 2.468, 19.491], [8.082, 9.487, 21.794], [5.6, 4.24, 23.557], [4.304, 5.987, 23.183], [1.366, 2.93, 15.295], [1.235, 7.732, 19.91], [4.305, 2.486, 23.183], [7.934, 0.558, 17.964], [5.968, 0.896, 14.775], [0.305, 9.492, 21.594], [5.554, 5.992, 21.599], [6.786, 8.212, 19.507], [0.352, 4.239, 23.549], [3.159, 4.238, 23.605], [6.782, 0.75, 19.85], [1.625, 4.203, 20.002], [0.335, 2.646, 19.486], [6.679, 4.144, 19.947], [6.969, 0.737, 22.083], [8.962, 9.598, 19.149], [6.584, 9.028, 13.776], [9.683, 1.46, 18.288], [3.16, 0.737, 23.605], [9.913, 2.35, 16.143], [0.305, 2.492, 21.592], [2.833, 9.488, 21.79], [1.379, 0.771, 19.893], [9.556, 5.988, 23.179], [6.968, 4.238, 22.083], [5.553, 2.493, 21.599], [0.493, 5.854, 19.498], [1.961, 5.571, 14.594], [3.159, 7.737, 23.604], [2.882, 1.101, 18.041], [2.832, 5.988, 21.792], [2.968, 7.23, 16.475], [9.443, 3.532, 14.505], [8.05, 1.514, 16.131], [2.528, 4.437, 16.6], [7.648, 3.57, 13.598], [7.745, 9.338, 16.72], [2.182, 0.531, 14.364], [4.262, 3.36, 15.059], [0.504, 1.674, 13.114], [6.164, 0.512, 12.678], [6.752, 3.885, 15.516], [2.947, 7.492, 14.344], [4.505, 5.624, 17.584], [5.139, 6.441, 14.19], [6.45, 7.15, 12.741], [1.338, 8.898, 15.1], [0.754, 4.1, 13.635], [5.944, 5.731, 15.965], [6.993, 2.63, 18.019], [3.297, 0.932, 16.108], [4.07, 9.23, 14.824], [5.741, 10.727, 17.442]]}, "run_times": ["melt and quench of 2 cells with the learned potential PET-MAD, 64 runs (166 atoms): 2,064 to 6,425 s each on 4 vCPUs (AMD EPYC, Intel Xeon).", "r²SCAN relaxation, 127 runs (166 atoms): 439 to 4,465 s each on 16 vCPUs (AMD EPYC, Intel Xeon).", "HSE06 single point, 4 runs (166 atoms): 802 to 1,595 s each on 16 vCPUs (AMD EPYC, Intel Xeon).", "r²SCAN relaxation, with no result as it passed its time limit: 21,604 s on 16 vCPUs (AMD EPYC)."]}